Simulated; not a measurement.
{"formula": "LiCrF4", "space_group": "I4_1md", "property": "refractive index and optical absorption", "method": {"name": "r²SCAN+U by independent particles, moved to HSE06's gap, without excitons, local fields, phonons or spin–orbit coupling", "program": "dft", "known_error": "We have no test on magnets, and in our tests on 54 other crystals with direct gaps over 1.2 eV, it missed the refractive index measured below the gap by 3% on average."}, "notes": ["In a magnet one shift for all transitions is crude, and those within an ion's own shell, which colour many such crystals, are missing.", "The onsets share the error of HSE06's gap. In our tests on 44 magnetic insulators of 3d metals, HSE06 missed the measured gap, mostly an edge of absorption, by 0.7 eV on average, and was usually too wide.", "Coordinates of k are in the reciprocal axes of the conventional cell.", "The remaining notes are on the crystal's structure and ground state.", "In our tests on five chlorides and bromides, the gap in r²SCAN with a U was up to 1.5 eV too narrow. We have tested no fluoride, whose gap may be several eV too narrow.", "r²SCAN+U can choose the wrong magnetic order, or give one to a crystal that really has none."], "caution": "The crystal's structure or ground state is in some doubt; see the notes after the results.", "structure": {"cell": {"a": 6.449, "c": 6.013}, "sites": [["Li", "4a", 0, 0, 0], ["Cr", "4a", 0, 0, 0.4756], ["F", "8b", 0, 0.1984, 0.2517], ["F", "8b", 0, 0.1992, 0.7245]], "relaxed_in": "r²SCAN+U (U = 1 eV on Cr)", "starting_structure": "a calculated one from the Alexandria database"}, "values": {"refractive_index_at_long_wavelengths": 1.54, "electronic_permittivity": 2.37, "refractive_index_at_589_nm": 1.55, "refractive_index_at_589_nm_by_polarisation": {"across c": 1.54, "along c": 1.57}, "birefringence_at_long_wavelengths": 0.029, "birefringence_at_589_nm": 0.029, "abbe_number": 60, "onset_of_direct_absorption_at_1_per_μm_eV": 5.45, "onset_above_band_gap_eV": 0.21, "onset_of_direct_absorption_at_10_per_μm_eV": 5.69, "direct_absorption_at_589_nm_per_μm": 0, "efficiency_of_an_ideal_solar_cell_0.5_μm_thick_by_direct_absorption_percent": 0.0}, "ground_state": {"method": "r²SCAN+U", "program": "dft", "energy_above_hull_meV_per_atom": 0, "magnetic_order": "ferromagnetic", "kind_of_order_is_decided_in_this_method": false}, "notes_on_the_results": {"notes": ["Every transition is moved up by 1.79 eV, which makes the least direct gap 5.29 eV, as in HSE06. The band gap in HSE06 is 5.23 eV, and without phonons nothing is absorbed between the two.", "The transition across r²SCAN+U's least direct gap, at a point near k = (0.25, 0, 0), is forbidden or nearly so: its Kane energy 2|p|²/m is under 0.01 eV. No transition at that point up to 3.0 eV higher has a mean Kane energy of 1 eV.", "Some polarisation reaches 1 per μm at 5.43 eV, and at 5.54 eV all of them do, a spread of 0.10 eV. By axis, it is first reached at 5.43 eV across c and 5.54 eV along c.", "Up to 12 eV, the mean ε₂, smoothed by 0.1 eV, has peaks of 0.52 at 5.7 eV, 3.8 at 9.4 eV and 2.5 at 10.9 eV.", "The remaining notes are on the crystal's structure and ground state.", "The magnetic order is undecided, since the lowest states are too close to rank with confidence.", "The gap depends on the order: in r²SCAN+U and on the same k-points, another state, with opposed spins and no net moment, has a gap that is 0.11 eV wider."]}, "run_times": {"this_property": ["HSE06 single point with band energies (12 atoms, 45 k-points, bands at 11 k-points, spin-polarised): 17 s on 16 vCPUs (AMD EPYC).", "r²SCAN+U single point with independent-particle optics (12 atoms, 384 k-points, 89 bands, k·p interpolation between the k-points, spin-polarised): 2.4 min on 4 vCPUs (Intel Xeon).", "r²SCAN+U single point with independent-particle optics (12 atoms, 384 k-points, 1 k-point for the optics, 30 empty bands, spin-polarised): 2.1 min on 4 vCPUs (Intel Xeon).", "Together these used 23 vCPU-minutes."]}}